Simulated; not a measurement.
{"formula": "Rb2ThF6", "space_group": "P-62m", "property": "band gap", "method": {"name": "HSE06, without phonons or spin–orbit coupling, but for the values that name the coupling", "program": "dft"}, "notes": ["HSE06's band edges were sought on its k-mesh, at points where the ground state's bands lie at or near their edges, and where its own levels pointed to a narrower gap. So a place that symmetry doesn't fix is usually taken from those bands, and is only rough.", "The change that spin–orbit coupling makes to the gap is from HSE06 made self-consistent with it.", "Coordinates of k are in the reciprocal axes of the conventional cell."], "values": {"band_gap_eV": 8.73, "gap_type": "indirect", "valence_top_at": "near k = (0.5, 0, 0.36)", "conduction_bottom_at": "Γ", "least_direct_gap_eV": 8.79, "least_direct_gap_at": "Γ", "band_gap_with_spin_orbit_eV": 8.62, "least_direct_gap_with_spin_orbit_eV": 8.73}, "structure": {"cell": {"a": 6.854, "c": 3.837}, "sites": [["Rb", "2c", "1/3", "2/3", 0], ["Th", "1b", 0, 0, 0.5], ["F", "3f", 0.2201, 0, 0], ["F", "3g", 0.6657, 0, 0.5]], "relaxed_in": "r²SCAN", "starting_structure": "a measured one from the Crystallography Open Database"}, "ground_state": {"method": "r²SCAN", "program": "dft", "energy_above_hull_meV_per_atom": 0, "band_gap_eV": 7.12, "band_gap_with_spin_orbit_eV": 7.08, "magnetic_order": "none"}, "notes_on_the_results": {"on_the_method": {"known_error": "In our tests on 19 halides to which it gave over 6 eV, HSE06 was 2 eV narrower than the measured gap on average."}}, "run_times": {"this_property": ["HSE06 single point with band energies, 2 runs (9 atoms, 45 k-points): 14 s (bands at 5 k-points) and 18 s (bands at 2 k-points) on 16 vCPUs (AMD EPYC).", "HSE06+SOC single point with band energies (9 atoms, 45 k-points, bands at 2 k-points): 96 s on 16 vCPUs (AMD EPYC).", "Together these used 34 vCPU-minutes."]}}